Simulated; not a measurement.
{"formula": "Nb3AuGa", "space_group": "P2_13", "property": "plasma frequency and Fermi velocity", "method": {"name": "r²SCAN", "program": "The DFT code and BoltzTraP2 26.3.1", "known_error": "In our tests on 28 metals, its plasma frequencies missed the measured ones by 13% in the median and were mostly too high, most of all in the magnets Fe and FeSn, at 1.7 and 2.6 times the measured."}, "notes": ["BoltzTraP2 interpolated the bands from 48 irreducible k-points. The sums over the Fermi surface are at 300 K, without spin–orbit coupling. The plasma frequency is Drude's, unscreened. All electrons are taken to have one mean free path λ, which isn't calculated. Correlations that make electrons heavier are left out."], "values": {"plasma_frequency_eV": 2.09, "rms_fermi_velocity_1e5_m_per_s": 2.81, "resistivity_times_mean_free_path_1e-16_ohm_m2": 32.3}, "structure": {"cell": {"a": 6.988}, "sites": [["Nb", "12b", 0.0436, 0.1324, 0.7972], ["Au", "4a", 0.5648, 0.5648, 0.5648], ["Ga", "4a", 0.1861, 0.1861, 0.1861]], "relaxed_in": "r²SCAN", "starting_structure": "a calculated one from the Open Quantum Materials Database"}, "ground_state": {"method": "r²SCAN", "program": "dft", "energy_above_hull_meV_per_atom": 88, "magnetic_order": "none"}, "notes_on_the_results": {"notes": ["On their own k-mesh, these sums have 0.36 states per eV and atom at the Fermi level."]}, "run_times": {"this_property": ["r²SCAN single point with band energies, 3 runs (20 atoms, 128 k-points): from 8 s (bands at 22 k-points) to 2.5 min (bands at 320 k-points) on 16 vCPUs, summing to 3.0 min.", "BoltzTraP2, band interpolation and Boltzmann transport, 2 runs (20 atoms, 11 bands): 3 s (22 irreducible k-points) and 3 s (48 irreducible k-points) on 4 vCPUs (AMD EPYC).", "Together these used 48 vCPU-minutes."]}}